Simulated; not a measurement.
{"formula": "SrHfO3", "space_group": "Pnma", "property": "point defect", "of": {"defect": "Li on Sr's site"}, "method": {"name": "r²SCAN supercell at one k-point, searched from several starting structures in PBEsol, corrected for its size, and set against HSE06's band edges, with the energies of the states that are stable or nearly so from a larger supercell of 200 atoms", "program": "VASP 6.6.1, with our DFT code for the band edges and the permittivity, and pydefect 0.10.1 for the correction", "known_error": "Twenty-four acceptors' levels were 0.26 eV from measured ones on average, and mostly too deep, and localised holes were up to 0.8 eV too deep; formation energies were 0.5 eV off for Schottky and Frenkel pairs, nearly all in halides, and a like calculation of neutral oxygen vacancies was 0.8 eV off; those tests had no larger supercell, with which 21 acceptors' error fell from 0.22 to 0.16 eV."}, "notes": ["Charges from +1 to −1 were calculated, in a supercell of 80 atoms whose images lie 11.5 Å apart. There, at one mean-value k-point, away from Γ, VASP relaxed 19 defect structures with PBEsol, and then, with r²SCAN, the best at each charge that the defect held. A relaxation stops, often at its first step in the second functional, once it is predicted to gain under 4 meV more in the first or 8 meV in the second, and that gain is counted. One that runs out of steps may have up to 50 meV left. The size correction (after Kumagai and Oba) uses a static permittivity of 27 to 31 by axis.", "The remaining notes are on the crystal's structure and ground state.", "The gap in r²SCAN is typically 20 to 30% too narrow, by our tests.", "With spin–orbit coupling a gap in r²SCAN is usually too narrow, so it needn't be nearer the real one than the gap without."], "caution": "Some of these results are doubtful; see the notes after them.", "structure": {"cell": {"a": 5.798, "b": 8.164, "c": 5.768}, "sites": [["Sr", "4c", 0.0264, 0.25, 0.4943], ["Hf", "4a", 0, 0, 0], ["O", "4c", 0.4849, 0.25, 0.5694], ["O", "8d", 0.2176, 0.5365, 0.7175]], "relaxed_in": "r²SCAN", "starting_structure": "a calculated one from the Materials Project"}, "values": {"host_band_gap_eV": 5.86, "stable_charges": [1, 0, -1], "transition_levels": [{"charges": "+1/0", "above_valence_band_eV": null, "below_conduction_band_eV": null}, {"charges": "0/-1", "above_valence_band_eV": 0.91, "below_conduction_band_eV": 4.95, "kind": "hole localised at the defect"}], "formation_energy_with_fermi_level_at_valence_band_top_eV": {"+1": 1.87, "0": 2.26, "-1": 3.16}, "formation_energy_with_fermi_level_in_mid_gap_eV": 0.24, "growth_for_these_energies": {"favours_the_defect": "most", "chemical_potentials_from_elements_at_0_K_eV": {"Li": -2.77, "Sr": -5.75}, "in_equilibrium_with": ["O₂ gas at 1000 K and 1 bar", "solid HfO₂ from the Materials Project", "solid Li₂HfO₃ from the Materials Project"]}, "unpaired_electrons": {"+1": 0, "0": 1, "-1": 0}, "capture_of_a_carrier": {"charge_before": 0, "captures": "electron", "zero_phonon_line_eV": 4.95, "relaxation_energy_eV": 1.15, "mean_phonon_energy_meV": 50, "huang_rhys_factor": 22.9, "classical_barrier_to_nonradiative_capture_eV": 3.16, "emission_peak_if_radiative_eV": 3.8, "emission_width_at_300_K_eV": 0.65}}, "ground_state": {"method": "r²SCAN", "program": "our DFT code", "energy_above_hull_meV_per_atom": 0, "magnetic_order": "none"}, "notes_on_the_results": {"notes": ["Aligned by the mean electrostatic potential, HSE06's valence-band top lies 0.72 eV below r²SCAN's, and its conduction-band bottom 0.36 eV above r²SCAN's, whose gap is 4.77 eV with the supercell's settings. These values leave out spin–orbit coupling, which narrows the ground state's gap by 0.11 eV. Unless it is said below, a deep level stays put while those edges move, so its depth changes by that edge's shift.", "With r²SCAN, VASP also relaxed the states that are stable or nearly so in a larger supercell, of 200 atoms whose images lie 15.3 Å apart, and corrected them likewise. That changed their energies by 0.00 eV at +1, +0.01 eV at 0 with the hole trapped and 0.00 eV at −1. The results include those changes, while the structures, the relaxation that follows a capture and any other state's energy are the first cell's. Counting from the valence-band top, the first cell alone gave (+1/0) unsettled at 0.38 eV; (0/−1) at 0.92 eV.", "The level (+1/0) isn't settled, since if the localised hole comes out too deep, it comes out too near the valence band. The crossing (+1/−1) doesn't depend on that, and lies 0.65 eV above the valence-band top. At the level (0/−1) the hole is localised on a single O (one with 2 Hf, 1 Li and 1 Sr neighbours). Its energy is taken from the orbital that it empties, in the distorted cell with that orbital filled, since r²SCAN would spread it out, and moves with the valence-band top from r²SCAN to HSE06.", "At a charge of −1, it has 4 O at 2.10 to 2.35 Å, where Sr had 8 O at 2.53 to 2.89 Å (of which 5 O are now 3.36 to 3.82 Å away), and lies 1.0 Å off the site. At a charge of +1, it has 5 O at 2.04 to 3.03 Å, where Sr had 8 O at 2.53 to 2.89 Å (of which 4 O are now 3.25 to 3.71 Å away), and lies 0.7 Å off the site, and one O atom has moved 1.4 Å off its site, and two O have formed a bond of 1.51 Å. At a charge of 0 the defect has the localised hole. 72% of its orbital is on one O, with 13% in all on two more O nearby. The first O's 2 bonds to Hf, of 2.07 Å, lengthen by 0.11 Å, its bond to Li, of 2.28 Å, lengthens by 0.71 Å, and its bond to Sr, of 2.70 Å, lengthens by 0.01 Å. The O moves 0.30 Å relative to those neighbours.", "At a charge of 0 the defect can capture an electron from the conduction-band bottom, which frees 4.95 eV. The atoms then move, by 3.9 amu^½ Å in mass-weighted distance, and give 1.15 eV to phonons, so the emission peaks at 3.80 eV. Of that relaxation, 0.35 eV is the correction for the cell's size, mostly for the ions' polarisation beyond it. The motion and its forces are only those within the cell. By the forces that set off that motion, the phonons' mean energy is 50 meV, and so the Huang–Rhys factor is 23. That makes the band 0.56 eV wide at half its height in the cold, and 0.65 eV at 300 K. The two states' parabolas cross 3.2 eV up, which is the classical barrier to capture without light. Any error in HSE06's gap passes into these energies. Stiff modes rule the phonons' mean energy, so the Huang–Rhys factor is a lower bound. In our tests in GaN, this method's emission peaks were 0.15 to 0.9 eV too low.", "By this method a hole also traps itself in the perfect crystal, by 0.55 eV, so no more than the rest of its depth binds it to the defect.", "These numbers aren't settled, and are only for information. Counted from the valence-band top, the runs put the level (+1/0) at 0.39 eV.", "O₂ is taken as no richer than at 1000 K and 1 bar, and all else is at 0 K. With the Fermi level less than 2.69 eV below the conduction-band bottom its energy is below zero, so it would form until it had pushed the Fermi level back.", "The charge 0 is stable by only 0.26 eV, which is within this method's error, so it may not be stable at all. This Li has no valence electron left to give once the defect's charge is −1, so at +1 the further holes are on the host's atoms. Only the nearest neighbours are listed, so longer bonds may be left out. HSE06 often makes so wide a gap too narrow, by a few tenths of an eV or, in the widest, by over 2 eV, so levels may lie further from one edge or both than is given, and one just inside the true gap may be missed. The edges' error also passes into the formation energies of charged states, and of those with a shallow or localised carrier."]}, "run_times": {"this_property": ["Our DFT code, r²SCAN single point (20 atoms, 36 k-points): 7 s on 4 vCPUs (AMD EPYC 9R45).", "Our DFT code, HSE06 single point with band energies (20 atoms, 24 k-points, bands at 5 k-points): 2.0 min on 16 vCPUs (AMD EPYC).", "Our DFT code, r²SCAN single point with band energies (20 atoms, 64 k-points, bands at 4 k-points): 17 s on 4 vCPUs (AMD EPYC).", "Our DFT code, r²SCAN DFPT Γ-point phonons, permittivity and Born charges with their ground state (20 atoms, 36 k-points, further k-points of its own for the field's response): 66 s on 16 vCPUs (AMD EPYC).", "pydefect, finite-size charge corrections, 31 runs: 2 to 4 s each on 4 vCPUs, summing to 79 s.", "Its runs, timed or not, include those on the perfect crystal, and any on an element, but not those behind its hull of competing phases."]}}